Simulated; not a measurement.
{"formula": "Na3Y2TiTe6", "space_group": "C2/m", "property": "Bader charges", "method": {"name": "r²SCAN+rVV10, with Bader's analysis of the density", "program": "our DFT code", "known_error": "In our tests on over 100 crystals, our DFT code's and VASP's mean charges of an element differed by 0.01 e in the median, and by about 0.3 e at most, in perchlorates, where our DFT code's match a calculation with all the electrons."}, "notes": ["A Bader charge is not an oxidation state: in a salt it's usually smaller, and in an alloy it also counts how the atoms share the space.", "Our own script averages the atoms' charges, and gives any maximum of the density on a bond between two like atoms of a non-metal or metalloid to those atoms.", "The values leave out spin–orbit coupling.", "The remaining notes are on the crystal's structure and ground state.", "Without a U, the gap in r²SCAN+rVV10 of a compound with moments on an open d shell can be several times too narrow.", "r²SCAN+rVV10 can choose the wrong magnetic order, or give one to a crystal that really has none."], "structure": {"cell": {"a": 7.449, "b": 12.923, "c": 7.818, "beta": 108.38}, "sites": [["Na", "2a", 0, 0, 0], ["Na", "4g", 0, 0.3273, 0], ["Y", "4h", 0, 0.1679, 0.5], ["Ti", "2d", 0, 0.5, 0.5], ["Te", "4i", 0.2627, 0, 0.7262], ["Te", "8j", 0.2359, 0.3418, 0.7301]], "relaxed_in": "r²SCAN+rVV10", "starting_structure": "a calculated one from the Alexandria database"}, "values": {"mean_charges_e": {"Na": 0.85, "Y": 1.86, "Ti": 1.5, "Te": -1.3}, "mean_basin_volumes_Å3": {"Na": 10.0, "Y": 16.2, "Ti": 12.6, "Te": 47.0}}, "ground_state": {"method": "r²SCAN+rVV10", "program": "our DFT code", "energy_above_hull_meV_per_atom": 22, "magnetic_order": "antiferromagnetic"}, "notes_on_the_results": {"notes": ["The remaining notes are on the crystal's structure and ground state.", "Against the structure on which the magnetic orders were first compared, the lowest one's relaxation shifts atoms by up to 0.05 Å."]}, "run_times": {"this_property": ["Our DFT code, r²SCAN+rVV10 single point with Bader charges (24 atoms, 60 k-points, spin-polarised): 5.2 min on 16 vCPUs (Intel Xeon)."]}}